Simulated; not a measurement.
{"material": "amorphous SiO₂/largely crystalline HfO₂ with an oxide layer of 75% Gd and 25% V", "family": "dipole layers between amorphous silica and largely crystalline hafnia", "design": {"dopant": "V", "codopant": "Gd", "share": 75}, "added_cations_1e14_per_cm2": {"Gd": 5.44, "V": 1.81}, "method": "Learned potentials made this structure. NEP89 quenched the two films, and PET-MAD relaxed them, and then, with every mass set to 25 u, melted the middle of the stack at 5000 K, held it at 3200 K for 4.5 ps, cooled it to 1400 K in 9 ps and then to 100 K, and relaxed it. r²SCAN in VASP at 420 eV (PAW, Γ point, dipole correction) then relaxed it for up to 12 steps, towards 0.12 eV/Å. Atoms tagged 0 stayed where the potentials put them, and those tagged 2 moved as one body. A threshold shift is the vacuum step of a blank, which is the same stack with a layer of HfO₂, less this stack's. The learned potential is poor for open 4f shells, so it melted Y in place of Gd, and only the DFT relaxation tells the two apart. There Gd is trivalent, with its 4f electrons held in the core, so their levels are left out of the gap. Our DFT code has no PAW file of Eu, Gd or Yb with 4f in the core, so VASP calculated these cells. The undoped ones are our DFT code's.", "check_against_measurements": "This method missed its check: for six elements, differences between mean shifts were 0.32 V off, where 0.25 was allowed and predicting no change gives 0.44. That supports a large change's direction, and not its size. The other quantities are unchecked. Measured with Gd alone, in other stacks: about −0.35 V from a cap of unknown dose, though +0.11 V without the gate's silicon overlayer (Caraveo-Frescas et al., Applied Physics Letters, 2012). No measured shift was compared for V.", "limits": "There is no silicon channel, gate metal or fixed charge, and the layer was put at the interface by hand. The potentials have no explicit long-range electrostatics. PET-MAD's energies favour large dipoles more than r²SCAN's do, so it probably exaggerates differences between layers. The slab's free faces can set its gap. The melt's height is fixed by an assumed volume for each oxide, which the added thickness mostly repeats.", "note": "This is one small glass. Its step scatters from glass to glass by 0.6 to 1.2 V, depending on the layer, so only the mean of many is a prediction. A state's shares are of its weight inside VASP's PAW spheres, and another division would give other shares.", "zero_of_the_shifts": "The blank only adds HfO₂ to HfO₂, which should shift nothing, yet its vacuum step lies 0.26 ± 0.05 V from that of the stack with no layer, for an unknown cause. So the zero of these shifts is unsure by about that much, and those from the blank were mostly more negative than the measured ones.", "threshold_shift_of_all_cells_V": {"mean": -0.349, "standard_error": 0.066, "cells": 128, "mean_from_the_stack_with_no_layer": -0.084}, "r2SCAN": {"vacuum_step_hafnia_less_silica_eV": -0.552, "slab_gap_eV": 1.569, "highest_filled_state_shares": {"O": 0.88, "Si": 0.0, "Hf": 0.11, "Gd": 0.0, "V": 0.0}, "lowest_empty_state_shares": {"O": 0.12, "Si": 0.0, "Hf": 0.04, "Gd": 0.0, "V": 0.84}, "threshold_shift_V": -0.55, "largest_force_left_eV_per_angstrom": 0.317, "dopants": {"Gd": {"effective_coordination_number": 4.76, "oxygen_bond_angstrom": 2.272, "share_of_its_oxygens_on_Si": 0.58, "share_of_its_oxygens_on_Hf": 0.62}, "V": {"effective_coordination_number": 4.23, "oxygen_bond_angstrom": 1.756, "share_of_its_oxygens_on_Si": 0.11, "share_of_its_oxygens_on_Hf": 0.78}}, "Si_O_Si_bridges": 38, "oxygens_on_one_Si": 20, "O_O_bonds": 0}, "structure_from_the_learned_potentials": {"cell_angstrom": [10.5, 10.5, 29.0], "elements": "O Si O Si O O Si Si O Si O Si O O O O Si O O O O Si Si O O O Si O O O O O Si O O O O Si O O O O Si O O Si Si Si O O O Si O O Si O O O O O O Si Si O O O O O Si Si Si Si O O O O O Hf O Hf O Hf O O O O Hf O O O Hf O O O Hf Hf O O O O O Hf O O O Hf O O O O O Hf Hf Hf Hf Hf Hf O O Hf O O O O Hf Hf O Hf O O Hf O Hf O O O O Hf Hf Hf O O O O O O O O Gd O Gd O O O Gd Gd Gd O V O O O O Gd V O", "tags": "1100011110000011101010000110011010101000100101000000110010011111111111001212111211112212122112111112212212221221121221222122121222221111221212111111111111111111111111", "positions_angstrom": [[1.143, 9.107, 12.662], [6.868, 4.0, 10.582], [5.775, 4.204, 5.312], [0.482, 7.724, 5.956], [7.397, 4.171, 7.322], [2.881, 3.636, 9.705], [4.077, 10.102, 11.878], [1.471, 0.18, 13.099], [6.194, 3.527, 11.965], [7.151, 4.893, 5.875], [1.87, 5.605, 8.191], [2.647, 4.184, 8.201], [4.549, 8.046, 6.214], [10.038, 4.964, 7.187], [6.764, 2.854, 9.418], [6.284, 5.501, 10.397], [6.028, 6.884, 9.618], [0.224, 9.252, 5.411], [7.467, 7.65, 9.493], [6.677, 8.81, 7.326], [5.604, 0.039, 12.033], [1.114, 0.074, 5.864], [10.056, 5.0, 5.556], [2.691, 8.866, 8.117], [0.391, 0.531, 7.232], [0.42, 3.714, 11.219], [2.289, 7.944, 12.215], [0.072, 7.45, 7.531], [1.223, 1.496, 5.083], [10.192, 5.89, 9.71], [8.086, 0.717, 11.976], [8.544, 4.627, 5.051], [3.31, 8.604, 9.631], [0.797, 4.043, 5.075], [0.701, 1.248, 12.131], [3.434, 2.932, 5.367], [4.74, 7.832, 10.002], [5.918, 7.465, 6.845], [4.088, 4.281, 7.466], [10.306, 6.548, 5.073], [3.723, 8.68, 12.563], [8.363, 1.619, 7.417], [0.286, 5.98, 8.212], [8.533, 4.041, 10.694], [2.669, 10.062, 5.917], [5.426, 3.776, 13.418], [9.507, 0.617, 8.039], [7.537, 9.067, 8.672], [5.611, 6.534, 8.137], [2.092, 7.518, 5.904], [8.942, 9.605, 8.144], [4.738, 3.371, 6.27], [9.775, 8.036, 16.131], [9.751, 1.241, 9.527], [7.131, 2.637, 7.807], [1.788, 3.089, 7.329], [9.755, 5.803, 12.346], [5.706, 2.26, 7.04], [6.842, 6.506, 5.908], [0.417, 3.728, 18.625], [2.198, 7.855, 10.571], [7.063, 10.074, 11.415], [5.894, 5.506, 18.205], [7.556, 2.424, 17.767], [2.419, 2.832, 20.038], [3.591, 10.078, 10.311], [1.247, 0.434, 14.635], [3.03, 0.658, 12.596], [8.65, 9.178, 15.819], [9.903, 4.971, 11.0], [1.808, 2.898, 5.692], [3.081, 8.616, 6.551], [5.796, 0.318, 16.123], [2.086, 9.078, 23.945], [9.023, 2.427, 19.915], [5.586, 9.076, 23.94], [4.371, 2.805, 18.412], [0.271, 6.78, 19.87], [1.501, 9.769, 17.274], [3.837, 2.678, 23.507], [4.773, 7.527, 15.523], [3.97, 1.374, 19.784], [6.985, 9.645, 18.386], [2.103, 5.65, 20.223], [3.839, 4.148, 22.116], [7.338, 4.147, 22.125], [8.771, 4.037, 18.801], [2.095, 6.635, 23.889], [3.956, 0.049, 18.168], [0.336, 4.151, 22.128], [7.336, 2.674, 23.511], [9.73, 2.44, 15.534], [5.533, 7.761, 20.172], [9.086, 6.634, 23.896], [3.689, 7.069, 19.834], [2.556, 3.959, 18.2], [5.998, 4.762, 16.719], [9.083, 7.743, 19.481], [1.901, 8.228, 19.746], [2.09, 3.827, 23.936], [7.34, 1.422, 21.925], [5.471, 9.124, 17.081], [3.844, 6.676, 21.93], [0.328, 1.425, 21.93], [10.4, 0.968, 18.354], [5.589, 5.265, 22.413], [0.334, 9.396, 22.131], [7.339, 6.674, 21.934], [8.878, 0.064, 16.611], [3.835, 9.396, 22.124], [9.084, 3.825, 23.944], [9.519, 2.041, 11.338], [6.458, 6.466, 15.589], [3.838, 7.927, 23.517], [0.593, 1.22, 16.412], [0.336, 7.93, 23.524], [9.086, 5.266, 22.42], [2.157, 0.273, 20.016], [5.587, 1.382, 23.877], [7.336, 7.926, 23.521], [3.835, 1.421, 21.925], [8.719, 10.246, 20.311], [7.338, 9.394, 22.126], [5.588, 6.632, 23.89], [0.584, 2.077, 19.881], [0.335, 2.678, 23.515], [5.518, 0.296, 20.38], [5.587, 0.01, 22.407], [0.338, 6.677, 21.939], [9.084, 9.077, 23.949], [2.085, 0.013, 22.413], [5.584, 3.824, 23.937], [7.386, 8.566, 20.058], [2.019, 2.316, 17.058], [7.198, 8.473, 15.883], [9.424, 5.271, 20.27], [2.084, 1.386, 23.881], [9.084, 0.014, 22.414], [8.384, 0.766, 18.617], [2.089, 5.267, 22.414], [3.707, 8.198, 18.055], [9.082, 1.383, 23.888], [6.962, 4.87, 19.198], [8.876, 9.661, 14.275], [8.126, 6.28, 14.421], [9.072, 5.232, 16.864], [2.995, 4.821, 16.493], [7.503, 8.638, 11.958], [9.44, 4.442, 14.448], [8.908, 2.868, 13.098], [8.06, 1.328, 14.394], [0.608, 5.78, 15.215], [5.468, 5.287, 14.079], [4.378, 5.454, 18.84], [9.024, 7.768, 13.09], [3.346, 5.915, 14.766], [5.626, 2.431, 16.709], [0.832, 6.441, 17.878], [2.508, 9.52, 18.538], [6.963, 10.136, 9.774], [2.158, 6.605, 13.018], [6.313, 7.002, 17.672], [3.819, 3.606, 13.138], [2.472, 2.883, 11.585], [10.304, 6.405, 16.562], [6.191, 2.751, 14.458]]}, "structure_after_r2SCAN": {"cell_angstrom": [10.5, 10.5, 29.0], "elements": "O Si O Si O O Si Si O Si O Si O O O O Si O O O O Si Si O O O Si O O O O O Si O O O O Si O O O O Si O O Si Si Si O O O Si O O Si O O O O O O Si Si O O O O O Si Si Si Si O O O O O Hf O Hf O Hf O O O O Hf O O O Hf O O O Hf Hf O O O O O Hf O O O Hf O O O O O Hf Hf Hf Hf Hf Hf O O Hf O O O O Hf Hf O Hf O O Hf O Hf O O O O Hf Hf Hf O O O O O O O O Gd O Gd O O O Gd Gd Gd O V O O O O Gd V O", "tags": "1100011110000011101010000110011010101000100101000000110010011111111111001212111211112212122112111112212212221221121221222122121222221111221212111111111111111111111111", "positions_angstrom": [[1.134, 9.164, 12.648], [6.828, 4.012, 10.551], [5.775, 4.204, 5.312], [0.482, 7.724, 5.956], [7.397, 4.171, 7.322], [2.899, 3.658, 9.7], [4.048, 10.157, 11.853], [1.449, 0.235, 13.087], [6.096, 3.539, 11.9], [7.151, 4.893, 5.875], [1.87, 5.605, 8.191], [2.647, 4.184, 8.201], [4.549, 8.046, 6.214], [10.038, 4.964, 7.187], [6.733, 2.854, 9.4], [6.261, 5.521, 10.39], [6.017, 6.905, 9.62], [0.224, 9.252, 5.411], [7.475, 7.646, 9.48], [6.677, 8.81, 7.326], [5.563, 0.123, 11.995], [1.114, 0.074, 5.864], [10.056, 5.0, 5.556], [2.691, 8.866, 8.117], [0.391, 0.531, 7.232], [0.38, 3.714, 11.175], [2.261, 7.996, 12.184], [0.072, 7.45, 7.531], [1.223, 1.496, 5.083], [10.164, 5.891, 9.691], [8.059, 0.723, 11.923], [8.544, 4.627, 5.051], [3.308, 8.639, 9.625], [0.797, 4.043, 5.075], [0.659, 1.27, 12.108], [3.434, 2.932, 5.367], [4.736, 7.864, 9.987], [5.918, 7.465, 6.845], [4.088, 4.281, 7.466], [10.306, 6.548, 5.073], [3.699, 8.728, 12.53], [8.363, 1.619, 7.417], [0.286, 5.98, 8.212], [8.485, 4.048, 10.662], [2.669, 10.062, 5.917], [5.394, 3.901, 13.359], [9.507, 0.617, 8.039], [7.537, 9.067, 8.672], [5.611, 6.534, 8.137], [2.092, 7.518, 5.904], [8.942, 9.605, 8.144], [4.738, 3.371, 6.27], [9.728, 8.157, 16.18], [9.728, 1.244, 9.525], [7.131, 2.637, 7.807], [1.788, 3.089, 7.329], [9.706, 5.793, 12.306], [5.706, 2.26, 7.04], [6.842, 6.506, 5.908], [0.329, 3.864, 18.521], [2.173, 7.91, 10.543], [7.005, 10.109, 11.389], [5.85, 5.651, 18.052], [7.468, 2.547, 17.606], [2.337, 2.927, 19.938], [3.582, 10.119, 10.281], [1.266, 0.548, 14.612], [3.003, 0.71, 12.566], [8.626, 9.265, 15.737], [9.858, 4.958, 10.969], [1.808, 2.898, 5.692], [3.081, 8.616, 6.551], [5.828, 0.451, 15.931], [2.056, 9.192, 23.75], [8.956, 2.53, 19.761], [5.556, 9.19, 23.746], [4.333, 3.026, 18.397], [0.233, 6.908, 19.709], [1.445, 9.877, 17.13], [3.807, 2.792, 23.312], [4.73, 7.662, 15.404], [3.925, 1.509, 19.629], [6.936, 9.746, 18.237], [2.08, 5.741, 20.019], [3.809, 4.262, 21.921], [7.308, 4.26, 21.93], [8.7, 4.156, 18.682], [2.065, 6.749, 23.694], [3.931, 0.238, 17.956], [0.306, 4.265, 21.933], [7.306, 2.788, 23.316], [9.718, 2.54, 15.494], [5.503, 7.904, 20.012], [9.056, 6.748, 23.701], [3.667, 7.235, 19.682], [2.503, 4.155, 18.214], [5.932, 4.918, 16.564], [9.068, 7.85, 19.285], [1.871, 8.341, 19.575], [2.06, 3.94, 23.742], [7.31, 1.535, 21.73], [5.449, 9.272, 16.919], [3.815, 6.79, 21.736], [0.299, 1.539, 21.735], [10.297, 1.036, 18.235], [5.559, 5.379, 22.218], [0.304, 9.51, 21.936], [7.309, 6.788, 21.739], [8.776, 0.185, 16.489], [3.805, 9.51, 21.929], [9.054, 3.939, 23.75], [9.488, 2.03, 11.349], [6.419, 6.624, 15.456], [3.808, 8.041, 23.323], [0.576, 1.335, 16.373], [0.306, 8.043, 23.33], [9.056, 5.38, 22.226], [2.131, 0.37, 19.837], [5.558, 1.496, 23.682], [7.306, 8.04, 23.326], [3.805, 1.535, 21.73], [8.668, 10.336, 20.137], [7.308, 9.507, 21.932], [5.558, 6.746, 23.696], [0.509, 2.194, 19.698], [0.305, 2.792, 23.32], [5.492, 0.453, 20.187], [5.557, 0.124, 22.213], [0.308, 6.791, 21.744], [9.054, 9.191, 23.754], [2.055, 0.127, 22.219], [5.554, 3.938, 23.743], [7.37, 8.66, 19.896], [1.955, 2.381, 17.147], [7.15, 8.606, 15.738], [9.375, 5.406, 20.105], [2.055, 1.5, 23.687], [9.055, 0.128, 22.22], [8.281, 0.893, 18.485], [2.059, 5.381, 22.22], [3.716, 8.364, 17.918], [9.052, 1.497, 23.693], [6.889, 4.995, 19.065], [8.918, 9.717, 14.197], [8.128, 6.429, 14.365], [9.042, 5.314, 16.795], [2.938, 4.781, 16.397], [7.378, 8.656, 11.938], [9.387, 4.516, 14.39], [8.851, 2.89, 13.045], [7.958, 1.382, 14.462], [0.564, 5.918, 15.116], [5.487, 5.438, 13.929], [4.324, 5.642, 18.663], [9.044, 7.848, 12.968], [3.315, 5.979, 14.714], [5.465, 2.565, 16.603], [0.875, 6.489, 17.758], [2.492, 9.671, 18.386], [6.927, 10.142, 9.743], [2.094, 6.638, 12.943], [6.307, 7.138, 17.525], [3.768, 3.743, 13.17], [2.447, 2.943, 11.601], [10.269, 6.507, 16.493], [6.155, 2.905, 14.401]]}, "run_times": ["melt and quench of 2 cells with the learned potential PET-MAD, 64 runs (166 atoms): 2,123 to 7,068 s each on 4 vCPUs (AMD EPYC, Intel Xeon).", "r²SCAN relaxation in VASP, 128 runs (166 atoms): 1,186 to 7,533 s each on 16 vCPUs (AMD EPYC, Intel Xeon).", "HSE06 single point in VASP, 4 runs (166 atoms): 1,596 to 2,105 s each on 16 vCPUs (AMD EPYC)."]}